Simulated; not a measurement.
{"formula": "BaAu2S2", "space_group": "I4_1/amd", "property": "electric field gradients and quadrupole couplings", "method": {"name": "r²SCAN+rVV10", "program": "dft", "known_error": "These runs use's own PAW data, which differ from the ground state's."}, "notes": ["The gradients are for atoms at rest. Vzz is the tensor's principal value of largest size. A coupling is the size of eQVzz/h, for the isotope's tabulated quadrupole moment Q (Stone, IAEA, INDC(NDS)-0833, 2021).", "Spin–orbit coupling is left out, which can move the gradients at and beside Au. In our tests it moved some heavy elements' by next to nothing, and Bi's in Bi₂Se₃ by over half.", "The remaining notes are on the crystal's structure and ground state.", "The gap in r²SCAN+rVV10 is typically 20 to 30% too narrow, by our tests."], "values": {"sites": {"Ba": {"Vzz_1e21_V_per_m2": 2.17, "asymmetry": 0.0, "isotope": "137Ba", "quadrupole_coupling_size_MHz": 12.4, "highest_NQR_line_MHz": 6.2}, "Au": {"Vzz_1e21_V_per_m2": -51.2, "asymmetry": 0.27, "Vzz_axis": "towards a neighbouring S", "isotope": "197Au", "quadrupole_coupling_size_MHz": 677, "highest_NQR_line_MHz": 342}, "S": {"Vzz_1e21_V_per_m2": -9.34, "asymmetry": 0.11, "isotope": "33S", "quadrupole_coupling_size_MHz": 15.7, "highest_NQR_line_MHz": 7.85}}}, "structure": {"origin_choice": 2, "cell": {"a": 6.41, "c": 12.803}, "sites": [["Ba", "4a", 0, 0.75, 0.125], ["Au", "8d", 0, 0, 0.5], ["S", "8e", 0, 0.25, 0.1201]], "relaxed_in": "r²SCAN+rVV10", "starting_structure": "a measured one from the Crystallography Open Database"}, "ground_state": {"method": "r²SCAN+rVV10", "program": "dft", "energy_above_hull_meV_per_atom": 0, "magnetic_order": "none"}, "notes_on_the_results": {"notes": ["By Löwdin's projections in the DFT code, Au's d orbitals hold 9.68 electrons, and dxy + dx²−y² − (dxz + dyz)/2 − dz² is +0.24, with z along the axis of Vzz. These counts move charge from anions to cations, so they compare only between sites with like neighbours, and to about 0.03 electron. A positive imbalance makes Vzz more positive, but uneven p orbitals, which aren't counted, often outweigh it.", "The gradient at Au is less sure than the known error says. Those of linear gold(I) were 11 to 38% too small, and those of square-planar gold(III) up to 1.9 mm/s off, most of all where the measured one is near zero."]}, "run_times": {"this_property": ["r²SCAN+rVV10 single point with electric field gradients (10 atoms, 147 k-points): 19 s on 4 vCPUs (Intel Xeon).", "r²SCAN+rVV10 single point (10 atoms, 147 k-points): 12 s on 4 vCPUs (AMD EPYC).", "Together these used 2.1 vCPU-minutes."]}}